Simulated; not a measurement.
{"formula": "CaLaPtAu", "space_group": "F-43m", "property": "relaxed structure and formation energy", "method": {"name": "r²SCAN", "program": "our DFT code", "known_error": "On alloys and other crystals with few anions or none in our tests, it missed measured formation enthalpies by 0.05 eV per atom and volumes by 1.5% on average. Its competing phases and elements may have used any of our builds. Put on one zero, their energies agreed within 0.13 meV per atom in nine of ten, but about one magnetic run in fifty ended in another state."}, "notes": ["A learned potential took the relaxation's first steps, and DFT finished it. No distortion of lower symmetry was looked for, except any that an order of spins or orbitals brings, so the crystal may be unstable against one.", "The values with spin–orbit coupling rest on a further run, with no atom moved. All the others leave it out. In our tests on six compounds, our DFT code and VASP differed by 0.01 eV per atom on average in the coupling's effect on the formation energy.", "The hull is built from a list of measured and predicted phases of these elements, in the same method. Most of those were relaxed by a learned potential and then loosely by DFT, which in a few left the potential's cell as it was.", "In our tests the cohesive energies of 22 transition metals missed by 0.4 eV per atom on average, and a compound carries its elements' errors in proportion.", "The states at the Fermi level are averaged over about 0.1 eV.", "The formation energy is relative to fcc Ca, double hcp La, fcc Pt and fcc Au.", "Our list of phases has no other structure of this formula, so none was compared."], "structure": {"cell": {"a": 7.259}, "sites": [["Ca", "4a", 0, 0, 0], ["La", "4b", 0.5, 0.5, 0.5], ["Pt", "4c", 0.25, 0.25, 0.25], ["Au", "4d", 0.75, 0.75, 0.75]], "relaxed_in": "r²SCAN", "before_relaxation": {"source": "a calculated one from the Alexandria database", "space_group": "F-43m", "cell": {"a": 7.298}, "sites": [["Ca", "4a", 0, 0, 0], ["La", "4b", 0.5, 0.5, 0.5], ["Pt", "4c", 0.25, 0.25, 0.25], ["Au", "4d", 0.75, 0.75, 0.75]]}}, "values": {"formation_energy_eV_per_atom": -0.972, "energy_above_hull_meV_per_atom": 91, "cohesive_energy_eV_per_atom": 4.75, "band_gap_eV": 0.0, "states_at_fermi_level_per_eV_per_atom": 0.58, "unenhanced_sommerfeld_coefficient_mJ_per_K2_per_mol_of_atoms": 1.37, "density_g_per_cm3": 9.92, "volume_Å3_per_atom": 23.9, "magnetic_order": "none", "formation_energy_with_spin_orbit_eV_per_atom": -0.948, "band_gap_with_spin_orbit_eV": 0.0, "states_at_fermi_level_with_spin_orbit_per_eV_per_atom": 0.52, "dimensions_of_bonding": 3, "is_polar": false, "nearest_neighbours_Å": {"Ca–Au": 3.14, "Ca–Pt": 3.14, "La–Pt": 3.14}, "neighbours": {"Ca": "4 Pt at 3.14 Å, 4 Au at 3.14 Å and 6 La at 3.63 Å", "La": "4 Pt at 3.14 Å, 4 Au at 3.14 Å and 6 Ca at 3.63 Å", "Pt": "4 Ca at 3.14 Å and 4 La at 3.14 Å", "Au": "4 Ca at 3.14 Å and 4 La at 3.14 Å"}, "shortest_distances_of_other_pairs_Å": {"Pt–Au": 3.63}, "lowest_mixture_of_other_formulas": [{"formula": "LaPt", "space_group": "Cmcm", "share_of_atoms": 0.5, "formation_energy_eV_per_atom": -1.273, "structure_is_from": "the Materials Project"}, {"formula": "CaAu", "space_group": "P2_1/m", "share_of_atoms": 0.5, "formation_energy_eV_per_atom": -0.853, "structure_is_by_analogy": true}], "energy_above_that_mixture_meV_per_atom": 91}, "notes_on_the_results": {"notes": ["No lower state came from starting with parallel or opposed spins."]}, "run_times": {"relaxation_and_ground_state": ["The learned potential PET-MAD, first guess at the structure, which DFT may not use (4 atoms): 11 s on 4 vCPUs (AMD EPYC).", "Our DFT code, r²SCAN single point, 9 runs: from 5 s (4 atoms, 7×7×7 k-mesh, light settings) to 25 s (8 atoms, 216 k-points, spin-polarised, light settings) on 4 vCPUs (Intel Xeon), summing to 92 s.", "Our DFT code, r²SCAN relaxation, 2 runs (4 atoms, 4 steps): 8 s (432 k-points) and 20 s (13×13×13 k-mesh) on 4 vCPUs (Intel Xeon).", "Our DFT code, r²SCAN single point with band energies (4 atoms, 8×8×8 k-mesh, bands at 96 k-points): 10 s on 4 vCPUs (Intel Xeon).", "Our DFT code, r²SCAN single point with density of states (4 atoms, 11×11×11 k-mesh): 9 s on 4 vCPUs (Intel Xeon).", "Our DFT code, r²SCAN+SOC single point with density of states (4 atoms, 11×11×11 k-mesh): 12 s on 16 vCPUs (Intel Xeon).", "Together these used 13 vCPU-minutes."]}}